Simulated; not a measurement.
{"formula": "Sc2Sn", "space_group": "Pnma", "property": "relaxed structure and formation energy", "method": {"name": "r²SCAN", "program": "dft", "known_error": "On alloys and other crystals with few anions or none in our tests, it missed measured formation enthalpies by 0.05 eV per atom and volumes by 1.5% on average. Its competing phases and elements may have used any of our builds. Put on one zero, their energies agreed within 0.13 meV per atom in nine of ten, but about one magnetic run in fifty ended in another state."}, "notes": ["A learned potential took the relaxation's first steps, and DFT finished it. No distortion of lower symmetry was looked for, except any that an order of spins or orbitals brings, so the crystal may be unstable against one.", "The values with spin–orbit coupling rest on a further run, with no atom moved and the spins started along c. All the others leave it out.", "The hull is built from a list of measured and predicted phases of these elements, in the same method. Most of those were relaxed by a learned potential and then loosely by DFT, which in a few left the potential's cell as it was.", "In our tests the cohesive energies of 22 transition metals missed by 0.4 eV per atom on average, and a compound carries its elements' errors in proportion.", "The states at the Fermi level are averaged over about 0.1 eV.", "A label such as Sc1 counts that element's sites, in the structure's order.", "The formation energy is relative to hcp Sc (ferromagnetic in r²SCAN, unlike the real metal; the moments lower that metal by about 40 meV per Sc atom) and grey Sn.", "Our list of phases has no other structure of this formula, so none was compared.", "r²SCAN puts grey tin, the reference for Sn, about 0.1 eV per atom too far below white tin, the metal (against the real difference in Mehl et al., arXiv:2010.07168). So a metal's formation energy can be about 0.1 eV too high for each Sn atom, as our fit to measured intermetallics also finds, with a wide scatter. That changes its energy above the hull only where elemental Sn is a competing phase."], "caution": "Some of these results are doubtful; see the notes after them.", "structure": {"cell": {"a": 6.287, "b": 4.588, "c": 9.56}, "sites": [["Sc", "4c", 0.0819, 0.25, 0.2086], ["Sc", "4c", 0.1607, 0.25, 0.5453], ["Sn", "4c", 0.1931, 0.25, 0.8695]], "relaxed_in": "r²SCAN", "before_relaxation": {"source": "a calculated one from the Alexandria database", "space_group": "Pnma", "cell": {"a": 6.263, "b": 4.62, "c": 9.544}, "sites": [["Sc", "4c", 0.0829, 0.25, 0.209], ["Sc", "4c", 0.1614, 0.25, 0.5455], ["Sn", "4c", 0.1905, 0.25, 0.8709]]}}, "values": {"formation_energy_eV_per_atom": -0.629, "energy_above_hull_meV_per_atom": 43, "cohesive_energy_eV_per_atom": 4.4, "band_gap_eV": 0.0, "states_at_fermi_level_per_eV_per_atom": 0.71, "unenhanced_sommerfeld_coefficient_mJ_per_K2_per_mol_of_atoms": 1.67, "density_g_per_cm3": 5.02, "volume_Å3_per_atom": 22.98, "magnetic_order": "ferromagnetic", "kind_of_order_is_decided_in_this_method": false, "net_moment_μB_per_formula_unit": 0.13, "formation_energy_with_spin_orbit_eV_per_atom": -0.63, "band_gap_with_spin_orbit_eV": 0.0, "dimensions_of_bonding": 3, "is_polar": false, "nearest_neighbours_Å": {"Sc–Sn": 2.97}, "neighbours": {"Sc1": "5 Sn (2 at 2.97, 2 at 3.10 and 1 at 3.32 Å) and 8 Sc at 3.21 to 3.62 Å", "Sc2": "5 Sn at 2.99 to 3.44 Å and 8 Sc at 3.18 to 3.62 Å", "Sn": "10 Sc at 2.97 to 3.44 Å"}, "shortest_distances_of_other_pairs_Å": {"Sn–Sn": 3.89}, "lowest_mixture_of_other_formulas": [{"formula": "Sc5Sn3", "space_group": "P6_3/mcm", "share_of_atoms": 0.667, "formation_energy_eV_per_atom": -0.753, "structure_is_from": "the Materials Project"}, {"formula": "Sc3Sn", "space_group": "P6_3/mmc", "share_of_atoms": 0.333, "formation_energy_eV_per_atom": -0.509, "structure_is_from": "the Materials Project"}], "energy_above_that_mixture_meV_per_atom": 43}, "notes_on_the_results": {"notes": ["The relaxed crystal is itself among the listed phases, one from Alexandria.", "The magnetic order is undecided, since the lowest states are too close to rank with confidence. DFT often gives a metal weak moments that the real one lacks, so this one's may not be real.", "Its states at the Fermi level have no value with spin–orbit coupling, since the ground state and the further runs with it and without it don't all have the same net moment, which may or may not be the coupling's doing."]}, "run_times": {"relaxation_and_ground_state": ["The learned potential PET-MAD, first guess at the structure, which DFT may not use (12 atoms): 11 s on 4 vCPUs (AMD EPYC).", "r²SCAN single point, 2 runs (12 atoms): 17 s (168 k-points, light settings) and 23 s (36 k-points, spin-polarised) on 4 vCPUs (AMD EPYC).", "r²SCAN single point, 10 runs: from 10 s (12 atoms, 320 k-points) to 62 s (12 atoms, 168 k-points, spin-polarised, light settings) on 16 vCPUs (AMD EPYC), summing to 4.4 min.", "r²SCAN relaxation (12 atoms, 140 k-points, spin-polarised, 6 steps): 16 s on 16 vCPUs (AMD EPYC).", "r²SCAN single point with band energies (12 atoms, 320 k-points, bands at 170 k-points, spin-polarised): 40 s on 16 vCPUs (AMD EPYC).", "r²SCAN single point with density of states (12 atoms, 105 k-points, 840-point k-mesh for the density of states, spin-polarised): 24 s on 16 vCPUs (AMD EPYC).", "r²SCAN+SOC single point with density of states (12 atoms, 105 k-points, 840-point k-mesh for the density of states): 1.8 min on 16 vCPUs (AMD EPYC).", "Together these used 2.1 vCPU-hours."]}}